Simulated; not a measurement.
{"formula": "CsBC3BrF9", "space_group": "P2_13", "property": "orbital make-up of the electronic states", "method": {"name": "r²SCAN, with Löwdin's projections of the states", "program": "our DFT code", "known_error": "In our tests on 61 crystals, our DFT code and VASP agreed within 0.05 eV on a centre and 1 point on a share nine times in ten, but another choice of orbitals often changes a share by 10 to 60% of itself, and typically moves a centre by 0.1 eV, or by 0.3 for an early metal's d and 0.7 for a metal's p."}, "notes": ["Our DFT code projects the states on free atoms' orbitals, made orthogonal by Löwdin's method, and our own script averages over energy, so counts and shares are approximate.", "A shell's centre is the mean energy of the middle 80% of its filled states, over all its element's atoms, and its marks are the means around their 10% and 90% points. Its count includes its share of the bonds, so a formally empty shell has one too.", "What a shell has below the lowest energy that is counted, as in the 2s bands of N, O and F, is left out, so its count can be short.", "Energies are from the valence-band top, and states are counted down to −12 eV, or −17 for Cs 5p. A shell may have gaps between its marks, so its centre is a mean and needn't be a level. Weight in a distant band can pull a mark far out, and the centre too.", "The shares of the highest filled and the lowest empty state are means over any states that are degenerate with them. Those within 0.3 eV can differ, since a flatter band nearby can outweigh that state.", "The rest of the states lies in shells that aren't named, such as most elements' outer s, or in no orbital, as between the atoms. Most metals' empty p shells aren't projected on, so their neighbours' counts and shares take in part of that weight.", "The empty d shell of Cs isn't projected on, so the other atoms' shares take in part of that weight.", "These states are calculated without spin–orbit coupling, which would split Br 4p and Cs 5p.", "The remaining notes are on the crystal's structure and ground state.", "The gap of a halide in r²SCAN is typically 25 to 35% too narrow, by our tests."], "structure": {"cell": {"a": 9.842}, "sites": [["Cs", "4a", 0.048, 0.048, 0.048], ["B", "4a", 0.5096, 0.5096, 0.5096], ["C", "12b", 0.0129, 0.9278, 0.6433], ["Br", "4a", 0.6297, 0.6297, 0.6297], ["F", "12b", 0.0094, 0.7361, 0.9507], ["F", "12b", 0.051, 0.3054, 0.8472], ["F", "12b", 0.0933, 0.193, 0.3599]], "relaxed_in": "r²SCAN", "starting_structure": "a measured one from the Crystallography Open Database"}, "values": {"filled_shells": {"Cs 5p": {"electrons_per_atom": 6.0, "centre_eV": -5.7, "lower_mark_eV": -5.9, "upper_mark_eV": -5.2}, "B 2p": {"electrons_per_atom": 2.1, "centre_eV": -3.21, "lower_mark_eV": -9.0, "upper_mark_eV": -1.3}, "C 2p": {"electrons_per_atom": 1.6, "centre_eV": -6.97, "lower_mark_eV": -8.7, "upper_mark_eV": -1.7}, "Br 4p": {"electrons_per_atom": 5.3, "centre_eV": -0.58, "lower_mark_eV": -2.8, "upper_mark_eV": 0.0}, "F 2p": {"electrons_per_atom": 5.4, "centre_eV": -4.62, "lower_mark_eV": -8.5, "upper_mark_eV": -2.4}}, "shares_within_0.3_eV_of_the_valence_band_top_percent": {"Br 4p": 81, "F 2p": 8, "C 2p": 5, "B 2p": 2, "the rest": 5}, "shares_within_0.3_eV_of_the_conduction_band_bottom_percent": {"B 2p": 30, "Br 4p": 20, "C 2p": 16, "F 2p": 10, "the rest": 24}, "shares_of_the_highest_filled_state_percent": {"Br 4p": 81, "F 2p": 8, "C 2p": 5, "B 2p": 2, "the rest": 5}, "shares_of_the_lowest_empty_state_percent": {"B 2p": 29, "Br 4p": 18, "C 2p": 15, "F 2p": 10, "the rest": 29}}, "ground_state": {"method": "r²SCAN", "program": "our DFT code", "energy_above_hull_meV_per_atom": 368, "magnetic_order": "none"}, "notes_on_the_results": {"notes": ["The highest energy at which Cs 5p holds most of the states is −5.63 eV, and the next band begins 1.00 eV above that."]}, "run_times": {"this_property": ["Our DFT code, r²SCAN single point with density of states (60 atoms, 3×3×3 k-mesh, 6×6×6 k-mesh for the density of states): 1.8 min on 16 vCPUs (AMD EPYC)."]}}